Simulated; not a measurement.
{"formula": "CaCu4P2", "space_group": "R-3m", "property": "band gap", "method": {"name": "HSE06, without phonons or spin–orbit coupling", "program": "dft", "known_error": "In our tests HSE06 closed several narrow gaps, of up to 0.3 eV, and an optical one of 0.75 eV. A zero can also be false where the real crystal has a lower symmetry."}, "values": {"band_gap_eV": 0.0}, "structure": {"cell": {"a": 3.995, "c": 22.359}, "sites": [["Ca", "3a", 0, 0, 0], ["Cu", "6c", 0, 0, 0.1444], ["Cu", "6c", 0, 0, 0.4311], ["P", "6c", 0, 0, 0.2492]], "relaxed_in": "r²SCAN", "starting_structure": "a calculated one from the Alexandria database"}, "ground_state": {"method": "r²SCAN", "program": "dft", "energy_above_hull_meV_per_atom": 38, "band_gap_eV": 0.0, "magnetic_order": "none"}, "notes_on_the_results": {"notes": ["The remaining notes are on the crystal's structure and ground state.", "The crystal lies 38 meV per atom above another structure of this formula, one from the Materials Project in space group P4_2/mnm."]}, "run_times": {"this_property": ["HSE06 single point with band energies (7 atoms, 196 k-points, bands at 2 k-points): 33 s on 16 vCPUs (Intel Xeon)."]}}